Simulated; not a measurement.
{"formula": "Cs3Sb2Cl9", "space_group": "P-3m1", "property": "relaxed structure and ground state", "method": {"name": "r²SCAN", "program": "VASP 6.6.1", "in_general": "The crystal is relaxed with density functional theory in VASP, a plane-wave PAW code, using r²SCAN, a meta-GGA functional, with spin. DFT starts from a learned potential's guess (PET-MAD or PET-OMat) where that lies near the starting structure, and from the starting structure too where the guess goes far. A few collinear magnetic orders are tried wherever a moment survives, and the relaxation keeps the starting symmetry unless such an order lowers it. All this is at 0 K, for perfectly ordered crystals, without zero-point energy, spin–orbit coupling, a Hubbard U or long-range dispersion forces. VASP gives the energies, forces and stresses, and our own optimiser moves the atoms and the cell, with the stress corrected for the finite cutoff."}, "structure": {"cell": {"a": 7.652, "c": 9.336}, "sites": [["Cs", "1a", 0, 0, 0], ["Cs", "2d", "1/3", "2/3", 0.3308], ["Sb", "2d", "1/3", "2/3", 0.8128], ["Cl", "3e", 0.5, 0, 0], ["Cl", "6i", 0.1755, 0.8245, 0.6644]], "relaxed_in": "r²SCAN", "starting_structure": "a measured one from the Crystallography Open Database", "before_relaxation": {"space_group": "P321", "cell": {"a": 7.633, "c": 9.345}, "sites": [["Cs", "1a", 0, 0, 0], ["Cs", "2d", "1/3", "2/3", 0.3241], ["Sb", "2d", "1/3", "2/3", 0.8139], ["Cl", "3e", 0.4706, 0, 0], ["Cl", "6g", 0.1517, 0.7947, 0.6781]]}}, "values": {"volume_Å3_per_atom": 33.82, "density_g_per_cm3": 3.37, "formation_energy_eV_per_atom": -1.642, "cohesive_energy_eV_per_atom": 2.97, "band_gap_eV": 2.54, "least_direct_gap_eV": 2.67, "magnetic_order": "none"}, "measured": ["Measured at an unlisted temperature, in space group P321: a = 7.633 Å and c = 9.345 Å (Zeitschrift für Kristallographie 134, 142, 1971; COD 8104220). The relaxed volume is 0.4% larger. The relaxed crystal is more symmetric than the measured one: its cell's shape differs by strains of up to 0.2%, and its atoms are displaced by up to 0.24 Å."], "notes_on_the_results": {"notes": ["Relaxed Cs₃Sb₂Cl₉: space group P-3m1, 14 atoms in the primitive cell, 33.82 Å³ per atom, 3.37 g/cm³", "The crystal began in space group P321 with 14 atoms in the primitive cell, and ended within 0.03 Å of this higher symmetry.", "Neighbours: Cs1 has 12 Cl (6 at 3.83 and 6 at 3.90 Å) [CsCl₁₂ cuboctahedron]. Cs2 has 12 Cl (3 at 3.75, 3 at 3.80 and 6 at 3.83 Å) [CsCl₁₂ cuboctahedron]. Sb has 6 Cl (3 at 2.51 and 3 at 2.82 Å). Cl1 has 2 Sb at 2.82 Å (180° apart) and 4 Cs (2 at 3.80 and 2 at 3.83 Å). Cl2 has 1 Sb at 2.51 Å and 4 Cs (1 at 3.75, 2 at 3.83 and 1 at 3.90 Å).", "DFT ends in this structure both from the starting structure and from a learned potential's guess.", "Formation energy: −1.642 eV per atom, from bcc Cs (space group Im-3m), rhombohedral Sb (space group R-3m) and Cl₂ molecules.", "Magnetism: no moments survive from a start with parallel spins.", "Band gap (r²SCAN): 2.54 eV, indirect, from Γ to a point near k = (0, 0.11, 0.44). The least direct gap is 2.67 eV, at Γ. Here k is in the reciprocal axes of the conventional cell."]}, "run_times": {"this_calculation": ["VASP, r²SCAN single point, 2 runs (14 atoms, 18 k-points, spin-polarised, light settings): 4.7 to 5.4 min each on 4 vCPUs (AMD EPYC).", "The learned potential PET-OMat, finite-difference Hessian to precondition DFT's relaxation, 3 runs (14 atoms): 10 to 16 s each on 4 vCPUs (AMD EPYC), summing to 37 s.", "VASP, r²SCAN relaxation, 2 runs (14 atoms): 6.0 min (18 k-points, 5 steps) and 7.6 min (4×4×4 k-mesh, 3 steps) on 16 vCPUs.", "VASP, r²SCAN relaxation (14 atoms, 9 k-points, 7 steps): 11 min on 4 vCPUs (AMD EPYC).", "VASP, r²SCAN single point with band energies (14 atoms, 18 k-points, bands at 39 k-points): 12 min on 4 vCPUs (AMD EPYC).", "Together these used 5.8 vCPU-hours."]}}